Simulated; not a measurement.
{"step": "Ru(cyclo[CCHCHCHCHCH])* → Ru* + cyclo[CCHCHCHCHCH]*", "face": "Ru(0001)", "about": "Part of a network of reactions for the thermal atomic layer deposition of Ru on itself. The slab was cut from the crystal at rev-vdW-DF2's lattice (a = 2.711, c = 4.276 Å), and is 6.4 Å thick, with its lowest 50% of atoms held. In rev-vdW-DF2's tests of this slab with Cl, CO and an adatom, a finer k-mesh than the energies' moved an energy of adsorption by up to 0.01 eV (0.5%), a wider cell (where the site was the same) by 0.01 eV (0.6%), and more held layers by 0.07 eV (3.3%), where the percentages are of those energies' mean size.", "method": "Plane-wave PAW DFT in our DFT code. rev-vdW-DF2 made the structures and vibrations, from starts that learned potentials proposed, and r²SCAN+rVV10, optB88-vdW and RPBE are single points on those structures. optB88-vdW is close kin to rev-vdW-DF2, so their agreement shows little, and RPBE has no dispersion, so it binds large fragments too weakly. A star marks what is adsorbed. Each fragment is alone in its cell on a clean face, where a film that grows is crowded and rough. Energies are electronic, with no zero-point energy unless they say so. The slab is Ru64, with its lowest 32 atoms held, in a cell of 1.02 nm² by 25 Å, with a dipole correction. Its k-mesh is 2×2 shifted for structures and 3×3 shifted for energies, which are extrapolated from a Gaussian smearing of 0.2 eV. Each energy had a search for lower electronic states. rev-vdW-DF2's also tested for a magnet, and the other methods have spin only where it found one. Wavenumbers are with the slab held still, so by the reduced mass the stretch of a bond to one of its atoms is too low, by up to about half where that atom is much the lighter. Reactants and products are each at their lowest found, and apart, from runs that aren't among those timed here. Atoms count as bonded within 1.22 times the sum of their covalent radii plus 0.1 Å, and hollows of different stacking aren't told apart.", "search": "The learned potential PET-MAD began 32 scans, and refined the lowest, which it also tried at 24 other places. Another learned potential climbed from 32 copies of the lowest tops. DFT tried 4 of the lowest paths, and a lower one may exist. Moves between sites and conformers are taken to be faster than the step. One calculator jumped between all these structures, which is the likely cause of any warning on its trajectory's energy.", "known_errors": ["Against 15 barriers of small molecules on Ru, Rh, Ir and NiAl, derived from measurements (three are those of functionals that match molecular beams, one of them RPBE), the mean absolute error was 0.41 eV (46% of the mean size) in rev-vdW-DF2, 0.50 (55%) in r²SCAN+rVV10, 0.35 (39%) in optB88-vdW and 0.16 (18%) in RPBE. On average rev-vdW-DF2 put the 7 from the gas 0.56 eV (77%) too low, the 5 splittings on the surface 0.29 eV (31%) too low and the 3 recombinations 0.28 eV (22%) too high. In rev-vdW-DF2, 29 differences between them of over 0.2 eV (0.87 on average) were 58% off, and 86% had the right sign. So rev-vdW-DF2 missed our pass mark (0.2 eV and 25%, with differences under 50% off and 85% right in sign). RPBE met it. Trends between faces are barely tested. No measured case had a halogen, a precursor or a large ligand, or was on Mo or a silicide.", "In all 26 whole reactions that were checked against tabulated enthalpies (of metal halides, carbonyls and RuO₄), all four methods put the way from the gaseous precursor to the film too far uphill, by a mean 1.6 to 1.9 eV a molecule (47% to 57% of the mean size). Their spread doesn't show this error, and how it's shared among the steps is unknown.", "A random 162 steps were searched again on PET-MAD alone, about three times as hard and from another seed. In rev-vdW-DF2 its top was over 0.1 eV lower (about 14% of a typical barrier) in 24, and that much higher in 11. Only 10 of the lower ones were converged saddles that lead to the products, and those were at most 0.5 eV lower.", "As a test of the program alone, VASP made r²SCAN+rVV10 single points on the same structures for 1099 steps of smaller fragments without spin. Its barriers differed from our DFT code's by a mean 0.004 eV (0.6% of their mean size), and by at most 0.03."], "outcome": "The top is a saddle that was converged on DFT's forces, with a negative curvature along its mode. DFT relaxations from its two sides gave the structures before and after it. Those could stop at 0.05 eV/Å, so either may be a shelf and no true minimum.", "top_above_the_reactants_eV": {"rev-vdW-DF2": 0.36, "r²SCAN+rVV10": 0.43, "optB88-vdW": 0.36, "RPBE": 0.38, "range": "0.07 eV, 18% of their mean size (0.07 eV without RPBE)"}, "reaction_energy_eV": {"rev-vdW-DF2": 0.09, "r²SCAN+rVV10": 0.1, "optB88-vdW": 0.1, "RPBE": 0.09, "range": "0.01 eV, of values near zero (0.01 eV without RPBE)", "signs": "agree"}, "rates": {"about": "By transition-state theory, at kT/h over the highest in free energy of the top and the two sides, with no tunnelling, diffusion or count of equivalent paths. Where two fragments meet, a constant is per site, and is to be multiplied by both coverages. The adsorbate's atoms vibrate harmonically on a rigid slab, with imaginary modes and those under 50 cm⁻¹ raised to that, which understates the entropy of what is loosely bound.", "°C": [200, 300, 400], "forward": {"rev-vdW-DF2_zero_point_change_to_the_top_eV": -0.04, "rev-vdW-DF2_prefactor_over_the_top_at_300_°C_per_s": "5.5e+12", "log10_rate_constant_per_s": {"rev-vdW-DF2": [9.3, 9.9, 10.4], "r²SCAN+rVV10": [8.5, 9.3, 9.8], "optB88-vdW": [9.3, 10.0, 10.4], "RPBE": [9.0, 9.7, 10.2], "range": [0.8, 0.7, 0.6], "range_without_RPBE": [0.8, 0.7, 0.6]}}, "backward": {"rev-vdW-DF2_zero_point_change_to_the_top_eV": -0.01, "rev-vdW-DF2_prefactor_over_the_top_at_300_°C_per_s": "3.2e+12", "log10_rate_constant_per_s": {"rev-vdW-DF2": [9.7, 10.2, 10.6], "r²SCAN+rVV10": [9.0, 9.7, 10.1], "optB88-vdW": [9.9, 10.3, 10.7], "RPBE": [9.5, 10.0, 10.4], "range": [0.9, 0.6, 0.6], "range_without_RPBE": [0.9, 0.6, 0.6]}}}, "in_rev-vdW-DF2": {"apart": {"Ru(cyclo[CCHCHCHCHCH])*": "Ru to 3 Ru; C to 1 Ru (×6)", "Ru*": "Ru to 3 Ru", "cyclo[CCHCHCHCHCH]*": "C to 3 Ru; C to 1 Ru (×5)"}, "along_the_path": {"before": {"eV_against_the_top_on_the_structures_mesh": -0.39, "parting_Ru1–C2_Å": 2.06, "bonded": "Ru to 3 Ru; C to 1 Ru (×5)"}, "top": {"eV_against_the_top_on_the_structures_mesh": 0.0, "parting_Ru1–C2_Å": 2.73, "bonded": "Ru to 3 Ru; C to 1 Ru (×6)"}, "after": {"eV_against_the_top_on_the_structures_mesh": -0.05, "parting_Ru1–C2_Å": 3.15, "bonded": "Ru to 3 Ru; C to 3 Ru; C to 1 Ru (×5)"}}, "at_the_top": {"bonds_to_the_slab_Å": {"Ru1–Ru(s)": [2.39, 2.39, 2.42], "C2–Ru(s)": [2.08], "C3–Ru(s)": [2.16], "C5–Ru(s)": [2.39], "C7–Ru(s)": [2.23], "C9–Ru(s)": [2.39], "C11–Ru(s)": [2.16]}, "own_bonds_Å": {"C2–C3": 1.46, "C3–C5": 1.43, "C5–C7": 1.45, "C7–C9": 1.45, "C2–C11": 1.46, "C9–C11": 1.43}, "bader_charge_e": -0.57, "bader_charges_e": {"Ru1": -0.01, "C2": -0.26, "C3": -0.12, "C5": -0.1, "C7": -0.1, "C9": -0.1, "C11": -0.12}, "work_function_eV": {"clean": 5.3, "with_it": 4.21}, "d_band_centre_of_the_bonded_atoms_when_clean_eV": -1.46, "largest_move_of_a_slab_atom_Å": 0.14, "wavenumbers_cm-1": "62i 92 103 113 161 207 254 284 337 443 502 549 552 628 726 755 763 842 852 883 917 946 955 1090 1101 1182 1281 1325 1326 1367 1392 3026 3030 3036 3039 3046", "structure_Å": "Ru1 0.00 0.00 1.79; C2 2.37 -1.36 1.83; C3 2.36 -2.79 2.15; H4 1.43 -3.28 2.48; C5 3.60 -3.50 2.23; H6 3.59 -4.54 2.57; C7 4.88 -2.81 2.20; H8 5.72 -3.30 2.69; C9 4.83 -1.36 2.23; H10 5.73 -0.83 2.57; C11 3.60 -0.64 2.15; H12 3.55 0.40 2.48; Ru(s) -1.44 -0.84 0.09; Ru(s) 1.45 -0.84 0.04; Ru(s) 0.01 1.67 0.09; Ru(s) 2.69 -3.16 0.05; Ru(s) 5.42 -3.13 0.05; Ru(s) 4.08 -0.74 0.05"}}, "doubts": ["Some of these results are doubtful; see the notes after them."], "notes_on_the_results": {"doubts": ["Ru(cyclo[CCHCHCHCHCH])* has a ring that lies on the slab, and holds its Ru by only one carbon, so it's well on the way to splitting."]}, "run_times": ["a search for a fragment's poses with the learned potential PET-MAD (76 atoms): 879 s on 16 vCPUs (AMD EPYC).", "a search for a step's saddles with the learned potential PET-MAD (76 atoms): 1,362 s on 16 vCPUs (AMD EPYC).", "rev-vdW-DF2 search for a saddle and its ends in our DFT code, with the learned potential PET-MAD choosing the steps, 2 runs (76 atoms): 489 to 3,265 s each on 16 vCPUs (AMD EPYC).", "rev-vdW-DF2 relaxation of a slab in our DFT code (64 atoms): 29 s on 16 vCPUs (AMD EPYC).", "rev-vdW-DF2 single point on a slab in our DFT code, with a search for lower electronic states, 3 runs (64 to 76 atoms): 18 to 480 s each on 16 vCPUs (AMD EPYC).", "r²SCAN+rVV10 single point on a slab in our DFT code, with a search for lower electronic states, 2 runs (64 to 76 atoms): 115 to 226 s each on 16 vCPUs (AMD EPYC).", "optB88-vdW single point on a slab in our DFT code, with a search for lower electronic states, 2 runs (64 to 76 atoms): 35 to 94 s each on 16 vCPUs (AMD EPYC).", "RPBE single point on a slab in our DFT code, with a search for lower electronic states, 2 runs (64 to 76 atoms): 31 to 71 s each on 16 vCPUs (AMD EPYC).", "searches for saddles and their ends with a learned potential, and not DFT (76 atoms): 21 s on one shared H100.", "rev-vdW-DF2 force constants of an adsorbate by finite differences in our DFT code, 2 runs (76 atoms): 771 to 846 s each on 16 vCPUs (AMD EPYC)."]}